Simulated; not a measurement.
{"formula": "CaGeO3", "space_group": "I4_1/a", "property": "infrared spectrum", "method": {"name": "r²SCAN, from the harmonic vibrations at Γ and the Born charges", "program": "dft", "known_error": "In our tests of r²SCAN on 200 measured infrared and Raman lines of 41 crystals, half of the frequencies were within 1.6% and nine in ten within 7%, soft ones worst, but no intensity was compared with a measurement."}, "notes": ["By symmetry, the optical modes are 25Ag + 27Bg + 28Eg, seen in Raman spectra alone; 32Au + 33Eu, seen in infrared spectra alone; and 31Bu, seen in neither.", "Only a few kinds of bond are examined in naming a mode's motion, so it may also stretch others.", "The lines are at their harmonic, transverse frequencies. Stability away from Γ wasn't calculated. Intensities are areas, averaged over directions and for a mole of the formula as it's written. A relative one has the largest as 100, and is null where symmetry forbids the line. Brackets give the direction of the field that is absorbed. Only the main shares of the kinetic energy are given.", "The remaining notes are on the crystal's structure and ground state.", "The measured crystal that matches it was made under high pressure, and may be only metastable at normal pressure.", "The gap in r²SCAN is typically 20 to 30% too narrow, by our tests."], "structure": {"origin_choice": 2, "cell": {"a": 12.519, "c": 12.363}, "sites": [["Ca", "8c", 0, 0, 0], ["Ca", "8e", 0, 0.25, 0.373], ["Ca", "16f", 0.1244, 0.0034, 0.2473], ["Ge", "4a", 0, 0.25, 0.125], ["Ge", "4b", 0, 0.25, 0.625], ["Ge", "8d", 0, 0, 0.5], ["Ge", "16f", 0.1266, 0.0148, 0.7429], ["O", "16f", 0.0305, 0.0666, 0.8292], ["O", "16f", 0.0406, 0.1468, 0.5346], ["O", "16f", 0.0423, 0.4569, 0.3606], ["O", "16f", 0.0677, 0.3332, 0.0331], ["O", "16f", 0.1391, 0.4739, 0.5563], ["O", "16f", 0.1717, 0.0384, 0.0503]], "relaxed_in": "r²SCAN", "starting_structure": "a measured one from the Crystallography Open Database"}, "values": {"infrared_active_lines": 65, "strongest_line_cm-1": 647, "its_intensity_km_per_mol": 477, "total_intensity_km_per_mol": 3279, "highest_polar_longitudinal_frequency_cm-1": 819, "lines": [{"frequency_cm-1": 95, "symmetry": "Eu (⊥ c)", "relative_intensity": 1, "raman_active": false, "kinetic_energy": "Ge 46%, Ca 30%, O 23%"}, {"frequency_cm-1": 106, "symmetry": "Bu", "relative_intensity": null, "raman_active": false, "kinetic_energy": "Ca 57%, O 27%, Ge 16%"}, {"frequency_cm-1": 110, "symmetry": "Eu (⊥ c)", "relative_intensity": 0, "raman_active": false, "kinetic_energy": "Ca 45%, Ge 36%, O 20%"}, {"frequency_cm-1": 114, "symmetry": "Au (∥ c)", "relative_intensity": 0, "raman_active": false, "kinetic_energy": "Ge 59%, O 23%, Ca 18%"}, {"frequency_cm-1": 127, "symmetry": "Au (∥ c)", "relative_intensity": 0, "raman_active": false, "kinetic_energy": "Ca 41%, Ge 37%, O 22%"}, {"frequency_cm-1": 127, "symmetry": "Eu (⊥ c)", "relative_intensity": 0, "raman_active": false, "kinetic_energy": "Ca 47%, Ge 33%, O 20%"}, {"frequency_cm-1": 128, "symmetry": "Eg", "relative_intensity": null, "raman_active": true, "kinetic_energy": "Ca 62%, Ge 20%, O 17%"}, {"frequency_cm-1": 130, "symmetry": "Bg", "relative_intensity": null, "raman_active": true, "kinetic_energy": "Ge 47%, O 28%, Ca 25%"}, {"frequency_cm-1": 131, "symmetry": "Bu", "relative_intensity": null, "raman_active": false, "kinetic_energy": "Ge 65%, O 23%"}, {"frequency_cm-1": 133, "symmetry": "Ag", "relative_intensity": null, "raman_active": true, "kinetic_energy": "Ge 43%, O 29%, Ca 28%"}, {"frequency_cm-1": 139, "symmetry": "Eu (⊥ c)", "relative_intensity": 0, "raman_active": false, "kinetic_energy": "Ca 45%, Ge 35%, O 21%"}, {"frequency_cm-1": 142, "symmetry": "Eg", "relative_intensity": null, "raman_active": true, "kinetic_energy": "Ge 40%, Ca 40%, O 20%"}, {"frequency_cm-1": 143, "symmetry": "Bg", "relative_intensity": null, "raman_active": true, "kinetic_energy": "Ca 43%, Ge 36%, O 21%"}, {"frequency_cm-1": 144, "symmetry": "Bu", "relative_intensity": null, "raman_active": false, "kinetic_energy": "Ge 43%, O 32%, Ca 24%"}, {"frequency_cm-1": 147, "symmetry": "Au (∥ c)", "relative_intensity": 2, "raman_active": false, "kinetic_energy": "Ge 47%, Ca 28%, O 26%"}, {"frequency_cm-1": 147, "symmetry": "Ag", "relative_intensity": null, "raman_active": true, "kinetic_energy": "Ge 42%, Ca 38%, O 20%"}, {"frequency_cm-1": 153, "symmetry": "Bg", "relative_intensity": null, "raman_active": true, "kinetic_energy": "Ge 51%, O 31%, Ca 18%"}, {"frequency_cm-1": 154, "symmetry": "Eg", "relative_intensity": null, "raman_active": true, "kinetic_energy": "Ge 40%, O 40%, Ca 19%"}, {"frequency_cm-1": 157, "symmetry": "Bu", "relative_intensity": null, "raman_active": false, "kinetic_energy": "Ca 42%, O 30%, Ge 28%"}, {"frequency_cm-1": 159, "symmetry": "Eu (⊥ c)", "relative_intensity": 1, "raman_active": false, "kinetic_energy": "Ge 39%, Ca 39%, O 22%"}, {"frequency_cm-1": 160, "symmetry": "Au (∥ c)", "relative_intensity": 0, "raman_active": false, "kinetic_energy": "Ge 41%, Ca 32%, O 26%"}, {"frequency_cm-1": 160, "symmetry": "Eg", "relative_intensity": null, "raman_active": true, "kinetic_energy": "Ca 45%, Ge 32%, O 22%"}, {"frequency_cm-1": 161, "symmetry": "Ag", "relative_intensity": null, "raman_active": true, "kinetic_energy": "Ca 62%, O 20%, Ge 18%"}, {"frequency_cm-1": 163, "symmetry": "Eu (⊥ c)", "relative_intensity": 2, "raman_active": false, "kinetic_energy": "Ca 46%, Ge 38%, O 16%"}, {"frequency_cm-1": 164, "symmetry": "Bu", "relative_intensity": null, "raman_active": false, "kinetic_energy": "Ge 56%, Ca 24%, O 20%"}, {"frequency_cm-1": 170, "symmetry": "Au (∥ c)", "relative_intensity": 3, "raman_active": false, "kinetic_energy": "Ca 73%, Ge 20%"}, {"frequency_cm-1": 175, "symmetry": "Eg", "relative_intensity": null, "raman_active": true, "kinetic_energy": "Ge 50%, O 31%, Ca 19%"}, {"frequency_cm-1": 177, "symmetry": "Bg", "relative_intensity": null, "raman_active": true, "kinetic_energy": "Ge 61%, O 32%"}, {"frequency_cm-1": 177, "symmetry": "Ag", "relative_intensity": null, "raman_active": true, "kinetic_energy": "Ge 44%, Ca 37%, O 19%"}, {"frequency_cm-1": 182, "symmetry": "Eu (⊥ c)", "relative_intensity": 3, "raman_active": false, "kinetic_energy": "Ca 47%, Ge 37%, O 16%"}, {"frequency_cm-1": 184, "symmetry": "Bu", "relative_intensity": null, "raman_active": false, "kinetic_energy": "Ca 61%, Ge 25%"}, {"frequency_cm-1": 191, "symmetry": "Eu (⊥ c)", "relative_intensity": 0, "raman_active": false, "kinetic_energy": "Ge 45%, Ca 40%, O 16%"}, {"frequency_cm-1": 191, "symmetry": "Bg", "relative_intensity": null, "raman_active": true, "kinetic_energy": "Ca 59%, Ge 24%, O 16%"}, {"frequency_cm-1": 191, "symmetry": "Au (∥ c)", "relative_intensity": 0, "raman_active": false, "kinetic_energy": "O 37%, Ge 36%, Ca 27%"}, {"frequency_cm-1": 195, "symmetry": "Eg", "relative_intensity": null, "raman_active": true, "kinetic_energy": "Ca 42%, Ge 41%, O 17%"}, {"frequency_cm-1": 201, "symmetry": "Ag", "relative_intensity": null, "raman_active": true, "kinetic_energy": "Ca 39%, Ge 35%, O 25%"}, {"frequency_cm-1": 204, "symmetry": "Au (∥ c)", "relative_intensity": 3, "raman_active": false, "kinetic_energy": "Ge 50%, Ca 32%, O 18%"}, {"frequency_cm-1": 207, "symmetry": "Eu (⊥ c)", "relative_intensity": 3, "raman_active": false, "kinetic_energy": "Ca 45%, Ge 36%, O 19%"}, {"frequency_cm-1": 207, "symmetry": "Bu", "relative_intensity": null, "raman_active": false, "kinetic_energy": "Ge 50%, Ca 37%"}, {"frequency_cm-1": 209, "symmetry": "Eg", "relative_intensity": null, "raman_active": true, "kinetic_energy": "Ca 39%, Ge 36%, O 25%"}, {"frequency_cm-1": 220, "symmetry": "Bg", "relative_intensity": null, "raman_active": true, "kinetic_energy": "Ge 54%, O 31%, Ca 15%"}, {"frequency_cm-1": 223, "symmetry": "Bg", "relative_intensity": null, "raman_active": true, "kinetic_energy": "Ca 68%, O 29%"}, {"frequency_cm-1": 224, "symmetry": "Eg", "relative_intensity": null, "raman_active": true, "kinetic_energy": "Ge 54%, Ca 24%, O 22%"}, {"frequency_cm-1": 225, "symmetry": "Eu (⊥ c)", "relative_intensity": 9, "raman_active": false, "kinetic_energy": "Ge 35%, O 34%, Ca 31%"}, {"frequency_cm-1": 226, "symmetry": "Bu", "relative_intensity": null, "raman_active": false, "kinetic_energy": "O 39%, Ca 38%, Ge 23%"}, {"frequency_cm-1": 227, "symmetry": "Au (∥ c)", "relative_intensity": 0, "raman_active": false, "kinetic_energy": "Ca 55%, Ge 29%, O 16%"}, {"frequency_cm-1": 229, "symmetry": "Au (∥ c)", "relative_intensity": 0, "raman_active": false, "kinetic_energy": "Ge 54%, O 23%, Ca 22%"}, {"frequency_cm-1": 236, "symmetry": "Au (∥ c)", "relative_intensity": 0, "raman_active": false, "kinetic_energy": "O 37%, Ge 32%, Ca 32%"}, {"frequency_cm-1": 237, "symmetry": "Eg", "relative_intensity": null, "raman_active": true, "kinetic_energy": "Ca 46%, O 35%, Ge 19%"}, {"frequency_cm-1": 237, "symmetry": "Eu (⊥ c)", "relative_intensity": 0, "raman_active": false, "kinetic_energy": "O 40%, Ca 35%, Ge 24%"}, {"frequency_cm-1": 241, "symmetry": "Bu", "relative_intensity": null, "raman_active": false, "kinetic_energy": "Ca 52%, O 39%"}, {"frequency_cm-1": 243, "symmetry": "Ag", "relative_intensity": null, "raman_active": true, "kinetic_energy": "O 78%"}, {"frequency_cm-1": 244, "symmetry": "Bg", "relative_intensity": null, "raman_active": true, "kinetic_energy": "O 66%, Ge 17%, Ca 17%"}, {"frequency_cm-1": 246, "symmetry": "Eu (⊥ c)", "relative_intensity": 3, "raman_active": false, "kinetic_energy": "O 40%, Ge 30%, Ca 30%"}, {"frequency_cm-1": 248, "symmetry": "Bu", "relative_intensity": null, "raman_active": false, "kinetic_energy": "Ca 40%, O 39%, Ge 20%"}, {"frequency_cm-1": 251, "symmetry": "Eg", "relative_intensity": null, "raman_active": true, "kinetic_energy": "Ca 57%, O 29%"}, {"frequency_cm-1": 257, "symmetry": "Au (∥ c)", "relative_intensity": 17, "raman_active": false, "kinetic_energy": "Ca 53%, O 41%"}, {"frequency_cm-1": 261, "symmetry": "Bu", "relative_intensity": null, "raman_active": false, "kinetic_energy": "O 45%, Ge 34%, Ca 21%"}, {"frequency_cm-1": 261, "symmetry": "Au (∥ c)", "relative_intensity": 11, "raman_active": false, "kinetic_energy": "O 40%, Ge 31%, Ca 29%"}, {"frequency_cm-1": 263, "symmetry": "Ag", "relative_intensity": null, "raman_active": true, "kinetic_energy": "O 74%, Ca 22%"}, {"frequency_cm-1": 267, "symmetry": "Eg", "relative_intensity": null, "raman_active": true, "kinetic_energy": "O 54%, Ca 42%"}, {"frequency_cm-1": 270, "symmetry": "Eu (⊥ c)", "relative_intensity": 35, "raman_active": false, "kinetic_energy": "Ge 35%, O 34%, Ca 31%"}, {"frequency_cm-1": 277, "symmetry": "Au (∥ c)", "relative_intensity": 5, "raman_active": false, "kinetic_energy": "O 41%, Ge 37%, Ca 22%"}, {"frequency_cm-1": 281, "symmetry": "Ag", "relative_intensity": null, "raman_active": true, "kinetic_energy": "Ca 61%, O 38%"}, {"frequency_cm-1": 283, "symmetry": "Eu (⊥ c)", "relative_intensity": 13, "raman_active": false, "kinetic_energy": "O 56%, Ca 28%, Ge 15%"}, {"frequency_cm-1": 284, "symmetry": "Bu", "relative_intensity": null, "raman_active": false, "kinetic_energy": "O 46%, Ca 44%"}, {"frequency_cm-1": 288, "symmetry": "Ag", "relative_intensity": null, "raman_active": true, "kinetic_energy": "O 90%"}, {"frequency_cm-1": 289, "symmetry": "Eg", "relative_intensity": null, "raman_active": true, "kinetic_energy": "O 80%"}, {"frequency_cm-1": 289, "symmetry": "Au (∥ c)", "relative_intensity": 7, "raman_active": false, "kinetic_energy": "O 71%"}, {"frequency_cm-1": 294, "symmetry": "Bu", "relative_intensity": null, "raman_active": false, "kinetic_energy": "Ca 61%, O 26%"}, {"frequency_cm-1": 297, "symmetry": "Eu (⊥ c)", "relative_intensity": 5, "raman_active": false, "kinetic_energy": "O 51%, Ca 34%, Ge 15%"}, {"frequency_cm-1": 298, "symmetry": "Bg", "relative_intensity": null, "raman_active": true, "kinetic_energy": "O 91%"}, {"frequency_cm-1": 303, "symmetry": "Eg", "relative_intensity": null, "raman_active": true, "kinetic_energy": "O 83%"}, {"frequency_cm-1": 306, "symmetry": "Bg", "relative_intensity": null, "raman_active": true, "kinetic_energy": "O 81%"}, {"frequency_cm-1": 308, "symmetry": "Bu", "relative_intensity": null, "raman_active": false, "kinetic_energy": "O 75%, Ca 20%"}, {"frequency_cm-1": 311, "symmetry": "Bg", "relative_intensity": null, "raman_active": true, "kinetic_energy": "Ca 49%, O 31%, Ge 20%"}, {"frequency_cm-1": 313, "symmetry": "Eu (⊥ c)", "relative_intensity": 30, "raman_active": false, "kinetic_energy": "O 43%, Ca 37%, Ge 19%"}, {"frequency_cm-1": 315, "symmetry": "Bu", "relative_intensity": null, "raman_active": false, "kinetic_energy": "O 57%, Ca 24%, Ge 19%"}, {"frequency_cm-1": 319, "symmetry": "Eu (⊥ c)", "relative_intensity": 41, "raman_active": false, "kinetic_energy": "O 60%, Ca 32%"}, {"frequency_cm-1": 321, "symmetry": "Bg", "relative_intensity": null, "raman_active": true, "kinetic_energy": "Ca 60%, O 28%"}, {"frequency_cm-1": 321, "symmetry": "Ag", "relative_intensity": null, "raman_active": true, "kinetic_energy": "O 74%, Ca 21%"}, {"frequency_cm-1": 322, "symmetry": "Au (∥ c)", "relative_intensity": 0, "raman_active": false, "kinetic_energy": "O 49%, Ge 28%, Ca 24%"}, {"frequency_cm-1": 322, "symmetry": "Eg", "relative_intensity": null, "raman_active": true, "kinetic_energy": "O 81%"}, {"frequency_cm-1": 323, "symmetry": "Ag", "relative_intensity": null, "raman_active": true, "kinetic_energy": "O 83%"}, {"frequency_cm-1": 327, "symmetry": "Ag", "relative_intensity": null, "raman_active": true, "kinetic_energy": "O 50%, Ca 38%"}, {"frequency_cm-1": 331, "symmetry": "Au (∥ c)", "relative_intensity": 16, "raman_active": false, "kinetic_energy": "Ca 54%, O 31%, Ge 16%"}, {"frequency_cm-1": 333, "symmetry": "Bg", "relative_intensity": null, "raman_active": true, "kinetic_energy": "O 85%"}, {"frequency_cm-1": 338, "symmetry": "Eu (⊥ c)", "relative_intensity": 27, "raman_active": false, "kinetic_energy": "Ca 44%, O 37%, Ge 19%"}, {"frequency_cm-1": 338, "symmetry": "Eg", "relative_intensity": null, "raman_active": true, "kinetic_energy": "O 93%"}, {"frequency_cm-1": 341, "symmetry": "Bu", "relative_intensity": null, "raman_active": false, "kinetic_energy": "O 59%, Ge 22%, Ca 19%"}, {"frequency_cm-1": 346, "symmetry": "Au (∥ c)", "relative_intensity": 24, "raman_active": false, "kinetic_energy": "O 48%, Ca 32%, Ge 20%"}, {"frequency_cm-1": 348, "symmetry": "Eu (⊥ c)", "relative_intensity": 0, "raman_active": false, "kinetic_energy": "O 63%, Ge 23%"}, {"frequency_cm-1": 354, "symmetry": "Au (∥ c)", "relative_intensity": 4, "raman_active": false, "kinetic_energy": "O 70%, Ca 24%"}, {"frequency_cm-1": 355, "symmetry": "Bu", "relative_intensity": null, "raman_active": false, "kinetic_energy": "Ca 56%, O 35%"}, {"frequency_cm-1": 358, "symmetry": "Eu (⊥ c)", "relative_intensity": 31, "raman_active": false, "kinetic_energy": "O 65%, Ca 27%"}, {"frequency_cm-1": 359, "symmetry": "Eg", "relative_intensity": null, "raman_active": true, "kinetic_energy": "O 84%"}, {"frequency_cm-1": 360, "symmetry": "Ag", "relative_intensity": null, "raman_active": true, "kinetic_energy": "O 94%"}, {"frequency_cm-1": 365, "symmetry": "Bg", "relative_intensity": null, "raman_active": true, "kinetic_energy": "O 85%"}, {"frequency_cm-1": 369, "symmetry": "Au (∥ c)", "relative_intensity": 3, "raman_active": false, "kinetic_energy": "O 83%"}, {"frequency_cm-1": 370, "symmetry": "Bu", "relative_intensity": null, "raman_active": false, "kinetic_energy": "O 74%, Ca 16%"}, {"frequency_cm-1": 371, "symmetry": "Eu (⊥ c)", "relative_intensity": 9, "raman_active": false, "kinetic_energy": "O 71%, Ca 17%"}, {"frequency_cm-1": 371, "symmetry": "Ag", "relative_intensity": null, "raman_active": true, "kinetic_energy": "O 91%"}, {"frequency_cm-1": 380, "symmetry": "Bu", "relative_intensity": null, "raman_active": false, "kinetic_energy": "O 78%, Ca 16%"}, {"frequency_cm-1": 383, "symmetry": "Eg", "relative_intensity": null, "raman_active": true, "kinetic_energy": "O 90%"}, {"frequency_cm-1": 383, "symmetry": "Bu", "relative_intensity": null, "raman_active": false, "kinetic_energy": "O 66%, Ge 27%"}, {"frequency_cm-1": 383, "symmetry": "Bg", "relative_intensity": null, "raman_active": true, "kinetic_energy": "O 90%"}, {"frequency_cm-1": 387, "symmetry": "Au (∥ c)", "relative_intensity": 4, "raman_active": false, "kinetic_energy": "O 83%"}, {"frequency_cm-1": 394, "symmetry": "Bg", "relative_intensity": null, "raman_active": true, "kinetic_energy": "O 88%"}, {"frequency_cm-1": 397, "symmetry": "Eu (⊥ c)", "relative_intensity": 31, "raman_active": false, "kinetic_energy": "O 78%, Ge 16%"}, {"frequency_cm-1": 398, "symmetry": "Eg", "relative_intensity": null, "raman_active": true, "kinetic_energy": "O 87%"}, {"frequency_cm-1": 409, "symmetry": "Au (∥ c)", "relative_intensity": 9, "raman_active": false, "kinetic_energy": "O 70%, Ge 19%"}, {"frequency_cm-1": 417, "symmetry": "Ag", "relative_intensity": null, "raman_active": true, "kinetic_energy": "O 96%"}, {"frequency_cm-1": 419, "symmetry": "Eu (⊥ c)", "relative_intensity": 10, "raman_active": false, "kinetic_energy": "O 88%"}, {"frequency_cm-1": 422, "symmetry": "Bg", "relative_intensity": null, "raman_active": true, "kinetic_energy": "O 84%"}, {"frequency_cm-1": 426, "symmetry": "Ag", "relative_intensity": null, "raman_active": true, "kinetic_energy": "O 81%, Ge 18%"}, {"frequency_cm-1": 427, "symmetry": "Au (∥ c)", "relative_intensity": 11, "raman_active": false, "kinetic_energy": "O 71%, Ge 22%"}, {"frequency_cm-1": 429, "symmetry": "Eu (⊥ c)", "relative_intensity": 11, "raman_active": false, "kinetic_energy": "O 73%"}, {"frequency_cm-1": 433, "symmetry": "Eg", "relative_intensity": null, "raman_active": true, "kinetic_energy": "O 90%"}, {"frequency_cm-1": 434, "symmetry": "Bu", "relative_intensity": null, "raman_active": false, "kinetic_energy": "O 82%"}, {"frequency_cm-1": 442, "symmetry": "Bg", "relative_intensity": null, "raman_active": true, "kinetic_energy": "O 84%, Ge 15%"}, {"frequency_cm-1": 450, "symmetry": "Bu", "relative_intensity": null, "raman_active": false, "kinetic_energy": "O 94%"}, {"frequency_cm-1": 452, "symmetry": "Ag", "relative_intensity": null, "raman_active": true, "kinetic_energy": "O 93%"}, {"frequency_cm-1": 465, "symmetry": "Eu (⊥ c)", "relative_intensity": 5, "raman_active": false, "kinetic_energy": "O 73%, Ge 24%"}, {"frequency_cm-1": 470, "symmetry": "Bg", "relative_intensity": null, "raman_active": true, "kinetic_energy": "O 90%"}, {"frequency_cm-1": 471, "symmetry": "Au (∥ c)", "relative_intensity": 12, "raman_active": false, "kinetic_energy": "O 86%"}, {"frequency_cm-1": 478, "symmetry": "Eg", "relative_intensity": null, "raman_active": true, "kinetic_energy": "O 87%"}, {"frequency_cm-1": 485, "symmetry": "Bu", "relative_intensity": null, "raman_active": false, "kinetic_energy": "O 70%, Ge 20%"}, {"frequency_cm-1": 486, "symmetry": "Au (∥ c)", "relative_intensity": 2, "raman_active": false, "kinetic_energy": "O 76%, Ge 15%"}, {"frequency_cm-1": 487, "symmetry": "Eg", "relative_intensity": null, "raman_active": true, "kinetic_energy": "O 94%"}, {"frequency_cm-1": 490, "symmetry": "Ag", "relative_intensity": null, "raman_active": true, "kinetic_energy": "O 91%"}, {"frequency_cm-1": 492, "symmetry": "Au (∥ c)", "relative_intensity": 1, "raman_active": false, "kinetic_energy": "O 81%, Ge 18%"}, {"frequency_cm-1": 495, "symmetry": "Eu (⊥ c)", "relative_intensity": 4, "raman_active": false, "kinetic_energy": "O 85%"}, {"frequency_cm-1": 502, "symmetry": "Ag", "relative_intensity": null, "raman_active": true, "kinetic_energy": "O 96%"}, {"frequency_cm-1": 507, "symmetry": "Bg", "relative_intensity": null, "raman_active": true, "kinetic_energy": "O 94%"}, {"frequency_cm-1": 507, "symmetry": "Bu", "relative_intensity": null, "raman_active": false, "kinetic_energy": "O 84%"}, {"frequency_cm-1": 511, "symmetry": "Eg", "relative_intensity": null, "raman_active": true, "kinetic_energy": "O 92%"}, {"frequency_cm-1": 515, "symmetry": "Bg", "relative_intensity": null, "raman_active": true, "kinetic_energy": "O 90%"}, {"frequency_cm-1": 518, "symmetry": "Eu (⊥ c)", "relative_intensity": 1, "raman_active": false, "kinetic_energy": "O 82%, Ge 16%"}, {"frequency_cm-1": 524, "symmetry": "Bu", "relative_intensity": null, "raman_active": false, "kinetic_energy": "O 81%, Ge 16%"}, {"frequency_cm-1": 537, "symmetry": "Au (∥ c)", "relative_intensity": 2, "raman_active": false, "kinetic_energy": "O 77%, Ge 20%", "motion": "stretches Ge–O"}, {"frequency_cm-1": 609, "symmetry": "Ag", "relative_intensity": null, "raman_active": true, "kinetic_energy": "O 92%", "motion": "stretches Ge–O"}, {"frequency_cm-1": 613, "symmetry": "Eg", "relative_intensity": null, "raman_active": true, "kinetic_energy": "O 89%", "motion": "stretches Ge–O"}, {"frequency_cm-1": 632, "symmetry": "Bg", "relative_intensity": null, "raman_active": true, "kinetic_energy": "O 87%", "motion": "stretches Ge–O"}, {"frequency_cm-1": 639, "symmetry": "Bu", "relative_intensity": null, "raman_active": false, "kinetic_energy": "O 91%", "motion": "stretches Ge–O"}, {"frequency_cm-1": 644, "symmetry": "Eg", "relative_intensity": null, "raman_active": true, "kinetic_energy": "O 87%", "motion": "stretches Ge–O"}, {"frequency_cm-1": 645, "symmetry": "Bg", "relative_intensity": null, "raman_active": true, "kinetic_energy": "O 89%", "motion": "stretches Ge–O"}, {"frequency_cm-1": 647, "symmetry": "Eu (⊥ c)", "relative_intensity": 100, "raman_active": false, "kinetic_energy": "O 89%", "motion": "stretches Ge–O"}, {"frequency_cm-1": 661, "symmetry": "Eu (⊥ c)", "relative_intensity": 2, "raman_active": false, "kinetic_energy": "O 87%", "motion": "stretches Ge–O"}, {"frequency_cm-1": 663, "symmetry": "Au (∥ c)", "relative_intensity": 9, "raman_active": false, "kinetic_energy": "O 88%", "motion": "stretches Ge–O"}, {"frequency_cm-1": 678, "symmetry": "Au (∥ c)", "relative_intensity": 65, "raman_active": false, "kinetic_energy": "O 88%", "motion": "stretches Ge–O"}, {"frequency_cm-1": 706, "symmetry": "Eu (⊥ c)", "relative_intensity": 34, "raman_active": false, "kinetic_energy": "O 84%, Ge 16%", "motion": "stretches Ge–O"}, {"frequency_cm-1": 710, "symmetry": "Eu (⊥ c)", "relative_intensity": 0, "raman_active": false, "kinetic_energy": "O 89%", "motion": "stretches Ge–O"}, {"frequency_cm-1": 712, "symmetry": "Bu", "relative_intensity": null, "raman_active": false, "kinetic_energy": "O 89%", "motion": "stretches Ge–O"}, {"frequency_cm-1": 713, "symmetry": "Eg", "relative_intensity": null, "raman_active": true, "kinetic_energy": "O 84%, Ge 16%", "motion": "stretches Ge–O"}, {"frequency_cm-1": 717, "symmetry": "Au (∥ c)", "relative_intensity": 1, "raman_active": false, "kinetic_energy": "O 89%", "motion": "stretches Ge–O"}, {"frequency_cm-1": 719, "symmetry": "Ag", "relative_intensity": null, "raman_active": true, "kinetic_energy": "O 95%", "motion": "stretches Ge–O"}, {"frequency_cm-1": 740, "symmetry": "Au (∥ c)", "relative_intensity": 12, "raman_active": false, "kinetic_energy": "O 81%, Ge 19%", "motion": "stretches Ge–O"}, {"frequency_cm-1": 749, "symmetry": "Bg", "relative_intensity": null, "raman_active": true, "kinetic_energy": "O 81%, Ge 19%", "motion": "stretches Ge–O"}, {"frequency_cm-1": 754, "symmetry": "Bu", "relative_intensity": null, "raman_active": false, "kinetic_energy": "O 96%", "motion": "stretches Ge–O"}, {"frequency_cm-1": 768, "symmetry": "Bu", "relative_intensity": null, "raman_active": false, "kinetic_energy": "O 87%", "motion": "stretches Ge–O"}, {"frequency_cm-1": 770, "symmetry": "Eg", "relative_intensity": null, "raman_active": true, "kinetic_energy": "O 86%", "motion": "stretches Ge–O"}, {"frequency_cm-1": 770, "symmetry": "Ag", "relative_intensity": null, "raman_active": true, "kinetic_energy": "O 80%, Ge 20%", "motion": "stretches Ge–O"}, {"frequency_cm-1": 772, "symmetry": "Eu (⊥ c)", "relative_intensity": 45, "raman_active": false, "kinetic_energy": "O 80%, Ge 19%", "motion": "stretches Ge–O"}, {"frequency_cm-1": 772, "symmetry": "Ag", "relative_intensity": null, "raman_active": true, "kinetic_energy": "O 99%", "motion": "stretches Ge–O"}, {"frequency_cm-1": 779, "symmetry": "Bu", "relative_intensity": null, "raman_active": false, "kinetic_energy": "O 93%", "motion": "stretches Ge–O"}, {"frequency_cm-1": 781, "symmetry": "Ag", "relative_intensity": null, "raman_active": true, "kinetic_energy": "O 94%", "motion": "stretches Ge–O"}, {"frequency_cm-1": 783, "symmetry": "Bg", "relative_intensity": null, "raman_active": true, "kinetic_energy": "O 96%", "motion": "stretches Ge–O"}, {"frequency_cm-1": 789, "symmetry": "Eg", "relative_intensity": null, "raman_active": true, "kinetic_energy": "O 97%", "motion": "stretches Ge–O"}, {"frequency_cm-1": 793, "symmetry": "Au (∥ c)", "relative_intensity": 3, "raman_active": false, "kinetic_energy": "O 95%", "motion": "stretches Ge–O"}, {"frequency_cm-1": 793, "symmetry": "Eu (⊥ c)", "relative_intensity": 0, "raman_active": false, "kinetic_energy": "O 95%", "motion": "stretches Ge–O"}, {"frequency_cm-1": 794, "symmetry": "Bu", "relative_intensity": null, "raman_active": false, "kinetic_energy": "O 95%", "motion": "stretches Ge–O"}, {"frequency_cm-1": 797, "symmetry": "Ag", "relative_intensity": null, "raman_active": true, "kinetic_energy": "O 97%", "motion": "stretches Ge–O"}, {"frequency_cm-1": 804, "symmetry": "Bg", "relative_intensity": null, "raman_active": true, "kinetic_energy": "O 88%", "motion": "stretches Ge–O"}, {"frequency_cm-1": 806, "symmetry": "Au (∥ c)", "relative_intensity": 0, "raman_active": false, "kinetic_energy": "O 80%, Ge 20%", "motion": "stretches Ge–O"}, {"frequency_cm-1": 815, "symmetry": "Bg", "relative_intensity": null, "raman_active": true, "kinetic_energy": "O 82%, Ge 17%", "motion": "stretches Ge–O"}, {"frequency_cm-1": 821, "symmetry": "Eg", "relative_intensity": null, "raman_active": true, "kinetic_energy": "O 84%, Ge 16%", "motion": "stretches Ge–O"}]}, "ground_state": {"method": "r²SCAN", "program": "dft", "energy_above_hull_meV_per_atom": 0, "magnetic_order": "none"}, "notes_on_the_results": {"notes": ["The Born charges, as means over directions and each element's atoms, are 2.46 for Ca, 3.51 for Ge and −1.99 for O. A line's dipole needn't follow from the mean Born charges, since their principal values run from 2.95 to 4.98 for Ge and from −3.03 to −1.51 for O."]}, "run_times": {"this_property": ["r²SCAN DFPT Γ-point phonons, permittivity and Born charges with their ground state (80 atoms, 16 k-points, further k-points of its own for the field's response): 5.7 min on 16 vCPUs (AMD EPYC)."]}}